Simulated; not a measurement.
{"formula": "CuZn3InS5", "space_group": "P1", "property": "point defect", "of": {"defect": "Cu on Zn's site", "site": ["Zn", "1a", 0.9903, 0.4022, 0.7944]}, "method": {"name": "r²SCAN supercell at one k-point, searched from several starting structures in PBEsol, corrected for its size, and set against HSE06's band edges", "program": "VASP 6.6.1, with our DFT code for the band edges and the permittivity, and pydefect 0.10.1 for the correction", "known_error": "This sort of defect wasn't checked systematically, but donors' levels deeper than 0.1 eV were 0.4 eV from measured ones on average, and anion vacancies' 0.6 eV, and localised holes were up to 0.8 eV too deep; formation energies were 0.5 eV off for Schottky and Frenkel pairs, nearly all in halides, and a like calculation of neutral oxygen vacancies was 0.8 eV off."}, "notes": ["Where Cu has a partly filled d or f shell, its levels are less sure, since r²SCAN misplaces such a shell.", "Only the nearest neighbours are listed, so longer bonds may be left out.", "The remaining notes are on the crystal's structure and ground state.", "r²SCAN puts Cu's and Ag's filled d levels too high, so such a compound's gap is typically 0.6 to 1.1 eV too narrow, and can close."], "caution": "Some of these results are doubtful; see the notes after them.", "structure": {"cell": {"a": 6.321, "b": 6.658, "c": 10.172, "alpha": 109.11, "beta": 90.02, "gamma": 89.97}, "sites": [["Cu", "1a", 0, 0, 0], ["Cu", "1a", 0.4993, 0.8712, 0.3973], ["Zn", "1a", 0.0033, 0.2028, 0.4015], ["Zn", "1a", 0.4972, 0.265, 0.2067], ["Zn", "1a", 0.496, 0.4629, 0.5892], ["Zn", "1a", 0.4987, 0.6697, 0.0017], ["Zn", "1a", 0.9903, 0.4022, 0.7944], ["Zn", "1a", 0.9972, 0.7995, 0.598], ["In", "1a", 0.499, 0.0616, 0.7994], ["In", "1a", 0.9978, 0.5984, 0.1997], ["S", "1a", 0.3627, 0.9988, 0.0099], ["S", "1a", 0.3657, 0.4143, 0.7971], ["S", "1a", 0.3674, 0.7907, 0.5868], ["S", "1a", 0.3694, 0.1957, 0.3999], ["S", "1a", 0.3907, 0.6001, 0.2006], ["S", "1a", 0.8624, 0.88, 0.4077], ["S", "1a", 0.8675, 0.2478, 0.1984], ["S", "1a", 0.8677, 0.6714, 0.9895], ["S", "1a", 0.8672, 0.4698, 0.5974], ["S", "1a", 0.8913, 0.0678, 0.8014]], "relaxed_in": "r²SCAN", "starting_structure": "a calculated one from the Materials Project"}, "values": {"host_band_gap_eV": 2.18, "stable_charges": [0, -1], "further_charges_may_be_stable": true, "transition_levels": [{"charges": "0/-1", "above_valence_band_eV": 0.59, "below_conduction_band_eV": 1.59, "kind": "hole localised at the defect"}], "formation_energy_with_fermi_level_at_valence_band_top_eV": {"0": 0.45, "-1": 1.04, "-2": 4.0}, "formation_energy_with_fermi_level_in_mid_gap_eV": -0.05, "growth_for_these_energies": {"favours_the_defect": "most", "chemical_potentials_from_elements_at_0_K_eV": {"Cu": -0.65, "Zn": -1.96}, "in_equilibrium_with": ["the phases into which the crystal would decompose, in its place", "solid ZnS from the Materials Project", "solid CuInS₂ from the Materials Project", "solid Cu₂InS₃ from Alexandria"]}, "opposite_growth": {"chemical_potentials_from_elements_at_0_K_eV": {"Cu": 0.0, "Zn": -0.81}, "in_equilibrium_with": ["the phases into which the crystal would decompose, in its place", "solid ZnS from the Materials Project", "solid CuInS₂ from the Materials Project", "solid InS from the Materials Project"], "adds_to_formation_energy_eV": 0.51}, "unpaired_electrons": {"0": 1, "-1": 0}, "capture_of_a_carrier": {"charge_before": 0, "captures": "electron", "zero_phonon_line_eV": 1.59, "relaxation_energy_eV": 0.16, "mean_phonon_energy_meV": 28, "huang_rhys_factor": 5.7, "classical_barrier_to_nonradiative_capture_eV": 3.16, "emission_peak_if_radiative_eV": 1.43, "emission_width_at_300_K_eV": 0.23}}, "ground_state": {"method": "r²SCAN", "program": "our DFT code", "energy_above_hull_meV_per_atom": 11, "magnetic_order": "none"}, "notes_on_the_results": {"notes": ["Charges from +1 to −3 were calculated, in a supercell of 80 atoms whose images lie 12.0 Å apart. There, at one mean-value k-point, away from Γ, VASP relaxed 19 defect structures with PBEsol, and then, with r²SCAN, the best at each charge that the defect held. A relaxation stops, often at its first step in the second functional, once it is predicted to gain under 4 meV more in the first or 8 meV in the second, and that gain is counted. One that runs out of steps may have up to 50 meV left. The size correction (after Kumagai and Oba) uses a static permittivity of 8.9 to 9.6 by axis. Of three sites it is on the one that is lowest at a charge of −1, by 0.11 and 0.20 eV in PBEsol. Its other charges were started only there, and on another site its levels may differ. Of the six sites that Zn has, only three were calculated.", "Aligned by the mean electrostatic potential, HSE06's valence-band top lies 0.68 eV below r²SCAN's, and its conduction-band bottom 0.17 eV above r²SCAN's, whose gap is 1.33 eV with the supercell's settings. Unless it is said below, a deep level stays put while those edges move, so its depth changes by that edge's shift.", "At the level (0/−1) the hole is localised on and around one Cu (one with 4 S neighbours). Its energy is taken from the orbital that it empties, in the distorted cell with that orbital filled, since r²SCAN would spread it out, and moves with the valence-band top from r²SCAN to HSE06. It isn't known whether the defect can turn positive, since no starting structure put a second hole into the first one's distortion.", "At a charge of −1, it has 4 S at 2.31 Å, where Zn had 4 S at 2.33 to 2.37 Å. At a charge of 0 the defect has the localised hole. 44% of its orbital is on one Cu, with 25% in all on two more Cu and 13% in all on two S nearby. The first Cu's 4 bonds to S, of 2.31 Å, change by between −0.01 and +0.05 Å.", "These energies put the crystal 11 meV per atom above its competing phases of other formulas, which is within the functional's error, so it is taken as level with them, which narrows the chemical potentials' range or fixes them.", "At a charge of 0 the defect can capture an electron from the conduction-band bottom, which frees 1.59 eV. The atoms then move, by 1.6 amu^½ Å in mass-weighted distance, and give 0.16 eV to phonons, so the emission peaks at 1.43 eV. Of that relaxation, 0.08 eV is the correction for the cell's size, mostly for the ions' polarisation beyond it. The motion and its forces are only those within the cell. By the forces that set off that motion, the phonons' mean energy is 28 meV, and so the Huang–Rhys factor is 5.7. That makes the band 0.16 eV wide at half its height in the cold, and 0.23 eV at 300 K. The two states' parabolas cross 3.2 eV up, which is the classical barrier to capture without light. Any error in HSE06's gap passes into these energies. Stiff modes rule the phonons' mean energy, so the Huang–Rhys factor is a lower bound. In our tests in GaN, this method's emission peaks were 0.15 to 0.9 eV too low.", "With the Fermi level at the valence-band top, the formation energy is 6.54 eV at a charge of −3. By these runs that charge is never stable, and in a larger cell the defect may not keep it.", "With the Fermi level less than 1.14 eV below the conduction-band bottom its energy is below zero, so it would form until it had pushed the Fermi level back."]}, "run_times": {"this_property": ["Our DFT code, r²SCAN single point (20 atoms, 24 k-points): 15 s on 4 vCPUs (AMD EPYC 9R45).", "Our DFT code, HSE06 single point (20 atoms, 36 k-points): 3.3 min on 32 vCPUs (AMD EPYC).", "Our DFT code, r²SCAN single point with band energies (20 atoms, 75 k-points, bands at 4 k-points): 21 s on 16 vCPUs (AMD EPYC).", "Our DFT code, r²SCAN DFPT Γ-point phonons, permittivity and Born charges with their ground state (20 atoms, 60 k-points, further k-points of its own for the field's response): 7.4 min on 16 vCPUs (AMD EPYC).", "pydefect, finite-size charge corrections, 28 runs: 1 to 3 s each on 4 vCPUs, summing to 57 s.", "Its runs, timed or not, include those on the perfect crystal, and any on an element, but not those behind its hull of competing phases."]}}